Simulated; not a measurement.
{"formula": "CsNO2", "space_group": "P3_121", "property": "elastic stiffness", "method": {"name": "r²SCAN, from the stresses under strains of about 1% with the atoms relaxed, at 0 K", "program": "dft", "known_error": "In our tests of r²SCAN on semiconductors and insulators without moments, the bulk modulus was typically 6% from the measured one (167 crystals), and the shear modulus 4%, mostly too high (57)."}, "notes": ["The constants are the independent ones, in Voigt's notation, with x along a and y in the plane of a and b.", "The first three moduli are a polycrystal's, as Hill's means of Reuss's and Voigt's bounds, and they give the sound speeds and the Debye temperature. The hydrostatic bulk modulus is a single crystal's, in the limit of zero pressure. The minimum conductivity is Cahill's estimate of what vibrations alone would carry in the same solid fully disordered, at high temperature, and isn't the crystal's.", "An elastically stable crystal can still have unstable vibrations.", "The remaining notes are on the crystal's structure and ground state.", "The gap in r²SCAN is typically 20 to 30% too narrow, by our tests."], "structure": {"cell": {"a": 5.934, "c": 7.889}, "sites": [["Cs", "3a", 0.303, 0, "1/3"], ["N", "3b", 0.3166, 0, "5/6"], ["O", "6c", 0.1087, 0.4847, 0.0524]], "relaxed_in": "r²SCAN", "starting_structure": "a calculated one from the Materials Project"}, "values": {"bulk_modulus_GPa": 18.4, "shear_modulus_GPa": 7.7, "young_modulus_GPa": 20.3, "poisson_ratio": 0.32, "elastically_stable": true, "elastic_constants_GPa": {"C11": 29.8, "C12": 11.8, "C13": 13.0, "C33": 30.4, "C44": 6.4, "C14": 0.2}, "density_g_per_cm3": 3.7, "hydrostatic_bulk_modulus_GPa": 18.4, "bulk_modulus_bounds_GPa": [18.4, 18.4], "shear_modulus_bounds_GPa": [7.6, 7.8], "universal_anisotropy_index": 0.15, "bulk_over_shear_modulus": 2.38, "young_moduli_along_x_y_z_GPa": [22.6, 22.6, 22.3], "linear_compressibilities_along_x_y_z_per_TPa": [18.8, 18.8, 16.8], "longitudinal_sound_speed_km_per_s": 2.78, "transverse_sound_speed_km_per_s": 1.44, "mean_sound_speed_km_per_s": 1.62, "debye_temperature_K": 177, "minimum_lattice_thermal_conductivity_W_per_m_K": 0.43}, "measured": ["Measured on CsNO2 (cubic, Pm-3m): density 3.5 g/cm³."], "ground_state": {"method": "r²SCAN", "program": "dft", "energy_above_hull_meV_per_atom": 0, "magnetic_order": "none"}, "run_times": {"this_property": ["r²SCAN relaxation in a fixed cell for the elastic constants, 4 runs (12 atoms, 100 k-points): from 18 s (7 steps) to 24 s (9 steps) on 16 vCPUs (AMD EPYC), summing to 85 s.", "r²SCAN relaxation in a fixed cell for the elastic constants (12 atoms, 100 k-points, 4 steps): 21 s on 4 vCPUs (AMD EPYC).", "Together these used 24 vCPU-minutes."]}}